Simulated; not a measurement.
{"formula": "PdSe2", "space_group": "P2_1/c", "property": "lattice thermal conductivity", "of": {"temperature_K": 600}, "method": {"name": "the phonons' Boltzmann equation with three-phonon, four-phonon and isotope scattering, and wave-like tunnelling between branches, on forces from r²SCAN+rVV10", "program": "The DFT code, phono3py 4.13 and FourPhonon 1.3, with our own scripts for the force constants", "known_error": "In our test of r²SCAN+rVV10 near 300 K on 14 crystals of layers or chains, and none of molecules, it was typically a factor of 1.4 from the measured value, and mostly too high."}, "notes": ["The conductivity is a mean over directions, for the perfect lattice as it is at 0 K, whether or not that survives to this temperature.", "The force constants were fitted to the forces in 244 randomly displaced supercells, with Born charges found by perturbation theory with r²SCAN.", "Across weak bonds the value is the least sure: in three layered crystals, other random supercells moved it by 11 to 24%, and the ratio of the best direction to the worst by up to 37%.", "The strongest bonds set the cubic forces' share, which says little of a loosely held atom.", "The carriers' medians are weighted by the heat that each mode carries, and that of the free path needn't be the product of the other two. These medians follow whichever modes still carry the heat, so more scattering can raise them.", "The carriers' speed along a direction is only its part that way, and the figures that name no direction are of the mean.", "Branches are counted from the lowest at each wavevector.", "The phonons' mesh has 2,057 wavevectors, and a listed mode's share of the heat is that of all its equivalent wavevectors together. The modes nearest Γ also stand for the longer waves that the mesh misses, so their shares, and those of the lowest frequencies, depend on the mesh. The four-phonon rates are sampled at random, so the lifetime and share of a mode that is scattered mostly that way can be far off.", "Tunnelling between branches is in the conductivity, and is left out of the shares of the heat and of the medians.", "The grains' walls are taken to scatter every phonon. The values by axis within one grain include tunnelling.", "Wavevectors q are in the reciprocal axes of the conventional cell."], "caution": "The crystal's structure or ground state is in some doubt; see the notes after the results.", "values": {"conductivity_W_per_m_K": 4.9, "conductivity_by_axis_W_per_m_K": {"a": 1.8, "b": 5.5, "c": 8.4}, "principal_conductivities_W_per_m_K": [0.87, 5.5, 8.4], "isotopically_pure_conductivity_W_per_m_K": 5.0, "conductivity_in_100_nm_grains_W_per_m_K": 3.5, "conductivity_by_axis_within_one_100_nm_grain_W_per_m_K": {"a": 1.3, "b": 4.0, "c": 6.0}, "frequency_below_which_heat_is_carried_in_100_nm_grains_cm-1": {"50%": 57, "90%": 173}, "percent_of_heat_by_the_lowest_three_branches_in_100_nm_grains": 64, "lattice_thermal_diffusivity_mm2_per_s": 2.6, "isochoric_heat_capacity_MJ_per_m3_K": 1.86, "heat_carriers": {"median_free_path_nm": 24, "median_speed_km_per_s": 2.3, "median_lifetime_ps": 9.9, "percent_of_heat_capacity_that_carries_half_the_heat": 2.2}, "heat_carriers_along_the_best_direction": {"median_speed_km_per_s": 2.3, "median_lifetime_ps": 9.1, "percent_of_heat_capacity_that_carries_half_the_heat": 1.4}, "heat_carriers_along_the_worst_direction": {"median_speed_km_per_s": 1.1, "median_lifetime_ps": 21, "percent_of_heat_capacity_that_carries_half_the_heat": 0.3}, "frequency_below_which_heat_is_carried_cm-1": {"50%": 45, "90%": 159}, "percent_of_heat_by_frequency_cm-1": {"0 to 20": 11, "20 to 40": 34, "40 to 60": 17, "60 to 80": 13, "80 to 100": 5, "100 to 120": 6, "120 to 140": 3, "140 to 160": 2, "160 to 180": 4, "180 to 200": 3, "over 200": 3}, "percent_of_heat_by_branch": {"1": 15, "2": 28, "3": 30, "4": 6, "5": 1, "6": 4, "7 to 18": 16}, "modes_that_carry_the_most_heat": [{"branch": 2, "at": "q = (1/17, 1/11, 0)", "equivalent_wavevectors": 4, "frequency_cm-1": 16, "speed_km_per_s": 2.8, "lifetime_ps": 98, "percent_of_heat": 1.6}, {"branch": 3, "at": "q = (1/17, 1/11, −1/11)", "equivalent_wavevectors": 4, "frequency_cm-1": 33, "speed_km_per_s": 4.5, "lifetime_ps": 37, "percent_of_heat": 1.5}, {"branch": 3, "at": "q = (0, 1/11, 1/11)", "equivalent_wavevectors": 4, "frequency_cm-1": 34, "speed_km_per_s": 4.5, "lifetime_ps": 35, "percent_of_heat": 1.5}, {"branch": 3, "at": "q = (0, 0, 1/11)", "equivalent_wavevectors": 2, "frequency_cm-1": 27, "speed_km_per_s": 5.1, "lifetime_ps": 46, "percent_of_heat": 1.5}, {"branch": 2, "at": "q = (0, 1/11, 0)", "equivalent_wavevectors": 2, "frequency_cm-1": 15, "speed_km_per_s": 2.9, "lifetime_ps": 120, "percent_of_heat": 1.2}, {"branch": 3, "at": "q = (1/17, 0, −1/11)", "equivalent_wavevectors": 2, "frequency_cm-1": 27, "speed_km_per_s": 5.1, "lifetime_ps": 39, "percent_of_heat": 1.2}, {"branch": 2, "at": "q = (1/17, 0, −1/11)", "equivalent_wavevectors": 2, "frequency_cm-1": 15, "speed_km_per_s": 2.8, "lifetime_ps": 130, "percent_of_heat": 1.2}, {"branch": 3, "at": "q = (0, 1/11, 0)", "equivalent_wavevectors": 2, "frequency_cm-1": 23, "speed_km_per_s": 4.2, "lifetime_ps": 48, "percent_of_heat": 1.1}], "heat_capacity_weighted_anharmonic_linewidth_percent_of_frequency": 2.0, "cubic_forces_at_classical_thermal_displacements_percent_of_harmonic": 23, "four_phonon_percent_of_heat_carrying_phonons_scattering": 22, "tunnelling_percent_of_conductivity": 2}, "structure": {"cell": {"a": 4.176, "b": 5.723, "c": 5.88, "beta": 110.62}, "sites": [["Pd", "2a", 0, 0, 0], ["Se", "4e", 0.191, 0.1098, 0.6658]], "relaxed_in": "r²SCAN+rVV10", "starting_structure": "a calculated one from the Alexandria database"}, "ground_state": {"method": "r²SCAN+rVV10", "program": "dft", "energy_above_hull_meV_per_atom": 10, "magnetic_order": "none"}, "notes_on_the_results": {"notes": ["The direction of the lowest principal value lies along the normal to b and c.", "The conductivity would be 35% higher without four-phonon scattering, and 3% lower in the relaxation-time approximation.", "Our own correction for the longest sound waves, which phono3py's mesh samples poorly, gives 7% of the conductivity.", "By the fitted force constants, the lowest optical mode at Γ is 77 cm⁻¹, moving the atoms mostly along a, with 93% of its kinetic energy on Pd; and the lowest mode of the waves that double the cell, at q = (1/2, 0, 0), is 18 cm⁻¹, moving the atoms mostly along c, with 57% of its kinetic energy on Se and 43% on Pd. Under 40 cm⁻¹ the fit can be off by tens of cm⁻¹, and can hide a weak instability. A mode can be low because its atoms are heavy, so these shares needn't show which atom is held most loosely.", "A separate calculation of its harmonic spectrum, by frozen waves, found no imaginary mode at its own wavevectors.", "The remaining notes are on the crystal's structure and ground state.", "The crystal lies 10 meV per atom above another structure of this formula, one built by analogy with a form of PtSe₂, in space group P-3m1.", "In r²SCAN+rVV10, a gap as narrow as this crystal's is often half the real one, or less."]}, "run_times": {"this_property": ["Drawing of randomly displaced supercells: 1 s on 4 vCPUs (AMD EPYC).", "r²SCAN+rVV10 single point, 248 runs: from 11 s (18 atoms, 36 k-points) to 55 s (30 atoms, 45 k-points) on 16 vCPUs, summing to 1.7 h.", "r²SCAN DFPT permittivity and Born charges with their ground state (6 atoms, 320 k-points, further k-points of its own for the field's response): 47 s on 16 vCPUs (AMD EPYC).", "phono3py and FourPhonon, phonon Boltzmann transport with three-phonon scattering and randomly sampled four-phonon processes, after a fit of force constants to given forces (6 atoms, 2,057 three-phonon q-points): 5.9 min on 16 vCPUs (AMD EPYC).", "Together these used 29 vCPU-hours."]}}